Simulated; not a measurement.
{"series": "The ions of MH3(iPr), in the gas", "what_changes": "the central atom, M", "about": "These values are gathered from the members' own records, and the series may have further members that aren't given here. A pair of members is compared in the methods that have both. The methods disagree on it if two put it in opposite orders, each by more than any stated margin, and it's otherwise too close to tell if one is within that margin. Signs are counted likewise. A percentage is null where the mean size is within the margin. Agreement between methods doesn't show that they're right.", "quantities": [{"quantity": "the vertical ionisation energy, in eV", "methods_and_checks": ["Single points in PySCF, in a triple-zeta basis with diffuse functions (quadruple zeta for CCSD(T)), on ωB97X-D3(BJ) structures, with a shared spin–orbit shift and, unless the value is vertical, zero-point energy. A member may never have been made. The check that follows covers only the members that are marked as within it. On 58 measured vertical ionisation energies of main-group molecules (all closed-shell, and mostly halides, hydrides and organics), ωB97M-V is off by a mean of 0.14 eV (1.3%), which passes the limit of 3% that was set beforehand, as do its trends."], "members": [{"member": "SiH3(iPr)", "ωB97M-V": 10.32, "PBE0-D3(BJ)": 10.11, "r²SCAN-D4": 9.98, "B2GP-PLYP-D3(BJ)": 10.31, "CCSD(T)": 10.45}, {"member": "GeH3(iPr)", "ωB97M-V": 10.02, "PBE0-D3(BJ)": 9.86, "r²SCAN-D4": 9.74, "B2GP-PLYP-D3(BJ)": 10.04, "CCSD(T)": 10.17}, {"member": "SnH3(iPr)", "ωB97M-V": 9.5, "PBE0-D3(BJ)": 9.34, "r²SCAN-D4": 9.22, "B2GP-PLYP-D3(BJ)": 9.5, "CCSD(T)": 9.61}], "agreement": {"margin": 0.05, "all methods": {"on_each_member's_sign": {"agree": 3, "disagree": 0}, "on_each_pair's_order": {"agree": 3, "disagree": 0}}, "PBE0-D3(BJ) against ωB97M-V": {"on_each_member's_sign": {"agree": 3, "disagree": 0}, "on_each_pair's_order": {"agree": 3, "disagree": 0}, "mean_difference": -0.177, "mean_absolute_difference_as_percent_of_the_mean_size": 1.8, "mean_absolute_difference_in_changes_between_members_as_percent_of_their_mean_size": 6.1}, "r²SCAN-D4 against ωB97M-V": {"on_each_member's_sign": {"agree": 3, "disagree": 0}, "on_each_pair's_order": {"agree": 3, "disagree": 0}, "mean_difference": -0.3, "mean_absolute_difference_as_percent_of_the_mean_size": 3.0, "mean_absolute_difference_in_changes_between_members_as_percent_of_their_mean_size": 7.3}, "B2GP-PLYP-D3(BJ) against ωB97M-V": {"on_each_member's_sign": {"agree": 3, "disagree": 0}, "on_each_pair's_order": {"agree": 3, "disagree": 0}, "mean_difference": 0.00333, "mean_absolute_difference_as_percent_of_the_mean_size": 0.1, "mean_absolute_difference_in_changes_between_members_as_percent_of_their_mean_size": 3.7}, "CCSD(T) against ωB97M-V": {"on_each_member's_sign": {"agree": 3, "disagree": 0}, "on_each_pair's_order": {"agree": 3, "disagree": 0}, "mean_difference": 0.13, "mean_absolute_difference_as_percent_of_the_mean_size": 1.3, "mean_absolute_difference_in_changes_between_members_as_percent_of_their_mean_size": 4.9}}}, {"quantity": "the adiabatic ionisation energy, in eV", "methods_and_checks": ["Single points in PySCF, in a triple-zeta basis with diffuse functions (quadruple zeta for CCSD(T)), on ωB97X-D3(BJ) structures, with a shared spin–orbit shift and, unless the value is vertical, zero-point energy. A member may never have been made. Each ion has the lowest form that any start reached. Other isomers weren't searched for, and may lie lower. The check that follows covers only the members that are marked as within it. On 34 measured adiabatic ionisation energies of main-group molecules (mostly small hydrides, halides and alkyls, and none of Ga, In, Sn or Zn), ωB97M-V is off by a mean of 0.16 eV (1.6%), which passes the limit of 3% that was set beforehand, as do its trends."], "members": [{"member": "SiH3(iPr)", "ωB97M-V": 9.27, "PBE0-D3(BJ)": 9.11, "r²SCAN-D4": 9.02, "B2GP-PLYP-D3(BJ)": 9.25, "CCSD(T)": 9.4}, {"member": "GeH3(iPr)", "ωB97M-V": 8.96, "PBE0-D3(BJ)": 8.84, "r²SCAN-D4": 8.75, "B2GP-PLYP-D3(BJ)": 8.97, "CCSD(T)": 9.14}, {"member": "SnH3(iPr)", "note": "SnH3(iPr)⁺ has 2 stretched or broken Sn–H bonds (2.49, 2.51 Å) and 1 new H–H contact at a bonding distance (0.77 Å). Without the long bonds, its pieces are C3H8Sn (Hirshfeld charge +0.87) and H2 (Hirshfeld charge +0.13). So this value isn't comparable with an intact ion's.", "ωB97M-V": 8.34, "PBE0-D3(BJ)": 8.22, "r²SCAN-D4": 8.16, "B2GP-PLYP-D3(BJ)": 8.23, "CCSD(T)": 8.41}], "agreement": {"margin": 0.05, "all methods": {"on_each_member's_sign": {"agree": 3, "disagree": 0}, "on_each_pair's_order": {"agree": 3, "disagree": 0}}, "PBE0-D3(BJ) against ωB97M-V": {"on_each_member's_sign": {"agree": 3, "disagree": 0}, "on_each_pair's_order": {"agree": 3, "disagree": 0}, "mean_difference": -0.133, "mean_absolute_difference_as_percent_of_the_mean_size": 1.5, "mean_absolute_difference_in_changes_between_members_as_percent_of_their_mean_size": 4.3}, "r²SCAN-D4 against ωB97M-V": {"on_each_member's_sign": {"agree": 3, "disagree": 0}, "on_each_pair's_order": {"agree": 3, "disagree": 0}, "mean_difference": -0.213, "mean_absolute_difference_as_percent_of_the_mean_size": 2.4, "mean_absolute_difference_in_changes_between_members_as_percent_of_their_mean_size": 7.5}, "B2GP-PLYP-D3(BJ) against ωB97M-V": {"on_each_member's_sign": {"agree": 3, "disagree": 0}, "on_each_pair's_order": {"agree": 3, "disagree": 0}, "mean_difference": -0.04, "mean_absolute_difference_as_percent_of_the_mean_size": 0.5, "mean_absolute_difference_in_changes_between_members_as_percent_of_their_mean_size": 12.9}, "CCSD(T) against ωB97M-V": {"on_each_member's_sign": {"agree": 3, "disagree": 0}, "on_each_pair's_order": {"agree": 3, "disagree": 0}, "mean_difference": 0.127, "mean_absolute_difference_as_percent_of_the_mean_size": 1.4, "mean_absolute_difference_in_changes_between_members_as_percent_of_their_mean_size": 11.8}}}, {"quantity": "the peak of the total cross section for ionisation by electrons, in Å²", "methods_and_checks": ["The binary-encounter-Bethe (BEB) model, on PySCF's Hartree–Fock orbitals with its threshold moved to DFT's ionisation energy, or on G₀W₀'s levels from ωB97X-D3(BJ). Both have core potentials beyond Ne. On 13 measured peak cross sections of main-group molecules (etchants, CO2 and halides of Si, Ga, Ge and Sn), BEB on Hartree–Fock's levels is off by a mean of 1.54 Å² (20.6%), and it misses the limits that were set beforehand (20% in values, 50% in their differences, and 85% of those with the right sign). On those 13, BEB on G₀W₀'s levels is off by 22.7%, and misses the limits too. On 7 more (alcohols, oxides of nitrogen and C2H2), which are too few to judge, the two are off by 12.5% and 20.6%, or 16.1% and 19.5% with a rough value for SiMe4."], "members": [{"member": "SiH3(iPr)", "BEB on Hartree–Fock's levels": 12.4, "BEB on G₀W₀'s levels": 13.4}, {"member": "GeH3(iPr)", "BEB on Hartree–Fock's levels": 12.6, "BEB on G₀W₀'s levels": 13.7}, {"member": "SnH3(iPr)", "BEB on Hartree–Fock's levels": 13.3, "BEB on G₀W₀'s levels": 14.4}], "agreement": {"BEB on G₀W₀'s levels against BEB on Hartree–Fock's levels": {"on_each_member's_sign": {"agree": 3, "disagree": 0}, "on_each_pair's_order": {"agree": 3, "disagree": 0}, "mean_difference": 1.07, "mean_absolute_difference_as_percent_of_the_mean_size": 8.4, "mean_absolute_difference_in_changes_between_members_as_percent_of_their_mean_size": 11.1}}}, {"quantity": "the mean static electronic polarisability, in Å³", "methods_and_checks": ["ωB97M-V without its VV10 term, in PySCF, with all electrons in x2c-TZVPPall and diffuse functions. The polarisability is the electronic part alone, from the dipole in small static fields. The check that follows covers only the members that are marked as within it. On 16 measured polarisabilities (of hydrides, halides, three metallocenes and OsO4), ωB97M-V is off by a mean of 0.31 Å³ (3.6%), which passes the limit of 6% that was set beforehand, as do its trends."], "members": [{"member": "SiH3(iPr)", "ωB97M-V": 10.1}, {"member": "GeH3(iPr)", "ωB97M-V": 10.8}, {"member": "SnH3(iPr)", "ωB97M-V": 12.1}]}]}